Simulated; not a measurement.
{"formula": "NaNiIO6", "space_group": "P312", "property": "orbital make-up of the electronic states", "method": {"name": "r²SCAN, with Löwdin's projections of the states", "program": "our DFT code", "known_error": "In our tests on 61 crystals, our DFT code and VASP agreed within 0.05 eV on a centre and 1 point on a share nine times in ten, but another choice of orbitals often changes a share by 10 to 60% of itself, and typically moves a centre by 0.1 eV, or by 0.3 for an early metal's d and 0.7 for a metal's p."}, "notes": ["Our DFT code projects the states on free atoms' orbitals, made orthogonal by Löwdin's method, and our own script averages over energy, so counts and shares are approximate.", "A shell's centre is the mean energy of the middle 80% of its filled states, over all its element's atoms, and its marks are the means around their 10% and 90% points. Its count includes its share of the bonds, so a formally empty shell has one too.", "What a shell has below the lowest energy that is counted, as in the 2s bands of N, O and F, is left out, so its count can be short.", "Energies are from the valence-band top, and states are counted down to −12 eV. A shell may have gaps between its marks, so its centre is a mean and needn't be a level. Weight in a distant band can pull a mark far out, and the centre too.", "The shares of the highest filled and the lowest empty state are means over any states that are degenerate with them. Those within 0.3 eV can differ, since a flatter band nearby can outweigh that state.", "The rest of the states lies in shells that aren't named, such as most elements' outer s, or in no orbital, as between the atoms. Most metals' empty p shells aren't projected on, so their neighbours' counts and shares take in part of that weight.", "These states are calculated without spin–orbit coupling, which would split I 5p.", "The remaining notes are on the crystal's structure and ground state.", "The gap in r²SCAN is typically 20 to 30% too narrow, by our tests."], "structure": {"cell": {"a": 4.935, "c": 5.189}, "sites": [["Na", "1a", 0, 0, 0], ["Ni", "1d", "1/3", "2/3", 0.5], ["I", "1f", "2/3", "1/3", 0.5], ["O", "6l", 0.003, 0.3737, 0.7019]], "relaxed_in": "r²SCAN", "starting_structure": "a calculated one from the Materials Project"}, "values": {"filled_shells": {"Ni 3d": {"electrons_per_atom": 7.9, "centre_eV": -2.69, "lower_mark_eV": -5.0, "upper_mark_eV": -0.4}, "I 5p": {"electrons_per_atom": 1.4, "centre_eV": -6.12, "lower_mark_eV": -6.6, "upper_mark_eV": -3.3}, "O 2p": {"electrons_per_atom": 4.9, "centre_eV": -2.56, "lower_mark_eV": -5.9, "upper_mark_eV": -0.5}}, "shares_within_0.3_eV_of_the_valence_band_top_percent": {"O 2p": 72, "Ni 3d": 26, "the rest": 1}, "shares_within_0.3_eV_of_the_conduction_band_bottom_percent": {"O 2p": 47, "Ni 3d": 46, "I 5p": 2, "the rest": 5}, "shares_of_the_highest_filled_state_percent": {"O 2p": 70, "Ni 3d": 28, "the rest": 1}, "shares_of_the_lowest_empty_state_percent": {"O 2p": 47, "Ni 3d": 46, "I 5p": 3, "the rest": 5}}, "ground_state": {"method": "r²SCAN", "program": "our DFT code", "energy_above_hull_meV_per_atom": 0, "magnetic_order": "none"}, "run_times": {"this_property": ["Our DFT code, r²SCAN single point with density of states (9 atoms, 180 k-points, 1,859-point k-mesh for the density of states): 10 s on 16 vCPUs (AMD EPYC)."]}}